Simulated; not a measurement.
{"formula": "K3PrBi2Se6", "space_group": "C2/m", "property": "relaxed structure and formation energy", "method": {"name": "r²SCAN+rVV10", "program": "Our DFT code, and our DFT code for spin–orbit coupling"}, "notes": ["A learned potential took the relaxation's first steps, and DFT finished it. No distortion of lower symmetry was looked for, except any that an order of spins or orbitals brings, so the crystal may be unstable against one.", "The values with spin–orbit coupling rest on a further run, with no atom moved. All the others leave it out. In our tests on four compounds of Pb, formation energies lay 0.12 eV per atom below measured enthalpies on average without the coupling, and 0.03 below with it.", "The hull is built from a list of measured and predicted phases of these elements, in the same method. Most of those were relaxed by a learned potential and then loosely by DFT, which in a few left the potential's cell as it was.", "A label such as K1 counts that element's sites, in the structure's order.", "The formation energy is relative to bcc K, double hcp Pr, rhombohedral Bi and trigonal Se.", "Our list of phases has no other structure of this formula, so none was compared.", "Pr is calculated as trivalent, with its 4f electrons held in the core, so their moment and levels are left out. Its PAW file is pslibrary's, regenerated with an added f projector that was set by agreement with VASP.", "Without spin–orbit coupling, the gap in r²SCAN+rVV10 of a compound of Pb, Bi or Po can be far wider than the real one, as it is in PbTe and Bi₂Te₃.", "With spin–orbit coupling a gap in r²SCAN+rVV10 is usually too narrow, so it needn't be nearer the real one than the gap without."], "values": {"formation_energy_eV_per_atom": -1.294, "energy_above_hull_meV_per_atom": 1, "band_gap_eV": 2.34, "gap_is_direct": false, "least_direct_gap_eV": 2.41, "density_g_per_cm3": 5.25, "volume_Å3_per_atom": 30.32, "magnetic_order_without_4f_moments": "none", "formation_energy_with_spin_orbit_eV_per_atom": -1.24, "band_gap_with_spin_orbit_eV": 1.72, "least_direct_gap_with_spin_orbit_eV": 1.81, "dimensions_of_bonding": 3, "is_polar": false, "nearest_neighbours_Å": {"Bi–Se": 2.96, "Pr–Se": 2.99, "K–Se": 3.26}, "neighbours": {"K1": "6 Se (2 at 3.27 and 4 at 3.30 Å) [KSe₆ octahedron, angles 81 to 99°]", "K2": "6 Se (2 at 3.26 and 4 at 3.30 Å) [KSe₆ octahedron, angles 81 to 99°]", "Pr": "6 Se at 2.99 Å [PrSe₆ octahedron]", "Bi": "6 Se at 2.96 Å [BiSe₆ octahedron]", "Se1": "2 Bi at 2.96 Å, 1 Pr at 2.99 Å and 3 K (1 at 3.27 and 2 at 3.30 Å)", "Se2": "2 Bi at 2.96 Å, 1 Pr at 2.99 Å and 3 K (1 at 3.26 and 2 at 3.30 Å)"}, "lowest_mixture_of_other_formulas": [{"formula": "KBiSe2", "space_group": "R-3m", "share_of_atoms": 0.667, "formation_energy_eV_per_atom": -0.928}, {"formula": "KPrSe2", "space_group": "R-3m", "share_of_atoms": 0.333, "formation_energy_eV_per_atom": -2.027, "structure_is_by_analogy": true}], "energy_above_that_mixture_meV_per_atom": 1}, "structure": {"cell": {"a": 7.435, "b": 12.881, "c": 7.991, "beta": 108.07}, "sites": [["K", "2a", 0, 0, 0], ["K", "4g", 0, 0.3329, 0], ["Pr", "2d", 0, 0.5, 0.5], ["Bi", "4h", 0, 0.1667, 0.5], ["Se", "4i", 0.235, 0, 0.7159], ["Se", "8j", 0.2403, 0.3315, 0.7156]], "relaxed_in": "r²SCAN+rVV10", "before_relaxation": {"source": "a calculated one from the Alexandria database", "space_group": "C2/m", "cell": {"a": 7.523, "b": 13.032, "c": 8.13, "beta": 107.96}, "sites": [["K", "2a", 0, 0, 0], ["K", "4g", 0, 0.3319, 0], ["Pr", "2d", 0, 0.5, 0.5], ["Bi", "4h", 0, 0.1665, 0.5], ["Se", "4i", 0.2348, 0, 0.7127], ["Se", "8j", 0.2386, 0.3319, 0.7119]]}}, "notes_on_the_results": {"notes": ["Through its 6 Se, Pr shares edges with 6 Bi. Through its 6 Se, Bi shares edges with 3 Pr and 3 Bi. That count leaves out K.", "Formation energies here have false steps from one lanthanide to the next. The energy above the hull mostly cancels these steps. These calculations overstate the lanthanides' contraction. In our r²SCAN tests against measured cells, insulators' volumes were typically 2% too large with Pr or Nd and 1 to 2% too small with Dy to Tm, against 0.5% too large with Y, La or Lu.", "No moments survive from a start with parallel spins.", "The band gap is indirect, from the zone-boundary point k = (0, 1, 0) to the zone-boundary point k = (0, 0, 0.5). The least direct gap lies at the zone-boundary point k = (0, 0, 0.5). Here k is in the reciprocal axes of the conventional cell.", "The earlier builds can't add it with PAW files that hold 4f electrons in the core. The two runs' gaps are 1.73 eV with the coupling and 2.34 eV without it, and the gap that is given adds that change to the ground state's own."], "on_the_method": {"known_error": "On compounds with a large volume per atom in our tests, it missed measured formation enthalpies by 0.06 eV per atom and volumes by 1.7% on average. Its competing phases and elements may have used any of our builds. Put on one zero, their energies agreed within 0.13 meV per atom in nine of ten, but about one magnetic run in fifty ended in another state."}}, "run_times": {"relaxation_and_ground_state": ["The learned potential PET-OMat, first guess at the structure, which DFT may not use (12 atoms): 14 s on 4 vCPUs (AMD EPYC).", "Our DFT code, r²SCAN+rVV10 single point (12 atoms, 3×3×3 k-mesh, spin-polarised): 26 s on 4 vCPUs (Intel Xeon).", "Our DFT code, r²SCAN+rVV10 single point (12 atoms, 108 k-points): 24 s on 16 vCPUs (Intel Xeon).", "Our DFT code, r²SCAN+rVV10 relaxation (12 atoms, 3×3×3 k-mesh, 5 steps): 10 s on 16 vCPUs (Intel Xeon).", "Our DFT code, r²SCAN+rVV10 single point with band energies, 2 runs (12 atoms, 3×3×3 k-mesh): 13 s (bands at 32 k-points) and 16 s (bands at 69 k-points) on 16 vCPUs (Intel Xeon).", "Our DFT code, r²SCAN+rVV10 single point with band energies (12 atoms, 3×3×3 k-mesh, bands at 10 k-points): 19 s on 4 vCPUs (Intel Xeon).", "Our DFT code, r²SCAN+rVV10+SOC single point with band energies (12 atoms, 3×3×3 k-mesh, bands at 10 k-points, with a search for the band edges over many further k-points): 3.2 min on 4 vCPUs (Intel Xeon).", "Together these used 34 vCPU-minutes."]}}